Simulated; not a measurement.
{"formula": "Mg14CoAlO16", "space_group": "P4/mmm", "property": "altermagnetism and spin splitting", "method": {"name": "r²SCAN+U (U = 2.3 eV on Co)", "program": "dft", "known_error": "Its classing of a given order agreed with a second analysis for all 137 antiferromagnets in our tests, so it is as sure as the calculated order and structure."}, "notes": ["The remaining notes are on the crystal's structure and ground state.", "In our tests on oxides, the gap in r²SCAN with a U missed measured ones by 0.5 eV on average, and was about as often too wide as too narrow.", "r²SCAN+U can choose the wrong magnetic order, or give one to a crystal that really has none."], "caution": "The crystal's structure or ground state is in some doubt; see the notes after the results.", "values": {"is_altermagnet": false, "largest_spin_moment_within_a_sphere_μB": 1.8}, "structure": {"cell": {"a": 8.41, "c": 4.195}, "sites": [["Mg", "2e", 0, 0.5, 0.5], ["Mg", "4k", 0.2445, 0.2445, 0.5], ["Mg", "4l", 0.2441, 0, 0], ["Mg", "4n", 0.2478, 0.5, 0], ["Co", "1b", 0, 0, 0.5], ["Al", "1d", 0.5, 0.5, 0.5], ["O", "1a", 0, 0, 0], ["O", "1c", 0.5, 0.5, 0], ["O", "2f", 0, 0.5, 0], ["O", "4j", 0.2511, 0.2511, 0], ["O", "4m", 0.267, 0, 0.5], ["O", "4o", 0.2711, 0.5, 0.5]], "relaxed_in": "r²SCAN+U (U = 2.3 eV on Co)", "starting_structure": "a calculated one from the Materials Project"}, "ground_state": {"method": "r²SCAN+U", "program": "dft", "energy_above_hull_meV_per_atom": 75, "magnetic_order": "antiferromagnetic"}, "notes_on_the_results": {"notes": ["In the calculated order, spins are opposed in all of the Co–Co pairs at 4.19 Å. The real crystal's pattern can be another.", "It isn't an altermagnet, since a translation takes one spin's atoms to the other's, which makes the two spins' bands the same at every k-point. None of the orders that were searched is one.", "The remaining notes are on the crystal's structure and ground state.", "The lowest calculated mixture of competing phases rests on the fitted energy of Co, with which that metal's compounds are usually off by 0.1 eV for each of its atoms, and seldom by over 0.3. Alloys and other metal-rich compounds of Co are left out in r²SCAN+U, and one of them might lower the mixture."]}}